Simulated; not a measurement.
{"formula": "Sr2VO4", "space_group": "Pna2_1", "property": "surface energy and band edges", "of": {"face": "(1 0 0)", "terminations": ["SrO, with VO at 0.28 Å beneath it as cut", "SrO, with Sr at 0.12 Å, O at 0.24 Å, O at 1.09 Å, SrO at 1.20 Å, V at 1.42 Å, O at 1.70 Å, O at 1.91 Å, V at 2.19 Å, SrO at 2.41 Å, O at 2.52 Å, O at 3.37 Å, Sr at 3.49 Å, SrO at 3.61 Å, SrO at 4.64 Å, VO at 4.92 Å, O at 5.14 Å, O at 5.48 Å, VO at 5.70 Å, SrO at 5.98 Å, SrO at 7.01 Å, Sr at 7.14 Å, O at 7.25 Å and SrO2 at 8.18 Å beneath it as cut"]}, "method": {"name": "r²SCAN+U (U = 1 eV on V) on a slab", "program": "dft"}, "notes": ["The cut breaks 18.7 Sr–O (2.50 to 2.93 Å) and 1.7 V–O (1.79 Å) bonds per nm², for the two new faces together.", "The slab's two sides differ, so its energy and stress are their means, and any pair of numbers is in the order of the terminations.", "With a U, the d or f electrons at a face may have several states, and no other was sought.", "The slab is bare and stoichiometric. A learned potential (PET-OMat) chose its cut.", "The remaining notes are on the crystal's structure and ground state.", "r²SCAN+U can choose the wrong magnetic order, or give one to a crystal that really has none.", "A U can give moments to a compound with one d electron that really has none, as it does the metal SrVO₃, and VO₂, whose ions really pair."], "caution": "Some of these results are doubtful; see the notes after them.", "structure": {"cell": {"a": 14.03, "b": 5.805, "c": 10.136}, "sites": [["Sr", "4a", 0.0493, 0.2311, 0], ["Sr", "4a", 0.1205, 0.1903, 0.3569], ["Sr", "4a", 0.1301, 0.7292, 0.778], ["Sr", "4a", 0.2049, 0.6919, 0.1333], ["V", "4a", 0.0283, 0.2754, 0.6471], ["V", "4a", 0.2227, 0.6974, 0.4886], ["O", "4a", 0.0273, 0.4695, 0.2174], ["O", "4a", 0.012, 0.0647, 0.7693], ["O", "4a", 0.046, 0.7837, 0.0047], ["O", "4a", 0.1384, 0.3854, 0.5845], ["O", "4a", 0.1222, 0.8641, 0.5362], ["O", "4a", 0.2089, 0.4501, 0.9251], ["O", "4a", 0.1992, 1.14, 0.1315], ["O", "4a", 0.2426, 0.5074, 0.3535]], "relaxed_in": "r²SCAN+U (U = 1 eV on V)", "starting_structure": "a calculated one from the Materials Project", "slab": {"atoms": 112, "thickness_A": 28.1, "surface_cell": {"a": 5.8, "b": 10.14, "gamma": 90.0}}}, "values": {"mean_surface_energy_J_per_m2": null, "ionisation_energy_eV": null, "electron_affinity_eV": null}, "ground_state": {"method": "r²SCAN+U", "program": "dft", "energy_above_hull_meV_per_atom": 8, "magnetic_order": "antiferromagnetic"}, "notes_on_the_results": {"notes": ["Those differ slightly, which adds to the error of any difference between the runs, and can by itself fail a check.", "As cut, the slab has an electric field inside, from a polar cut or from charge that passes between its sides, and it wasn't relaxed. Another termination of this face needn't have one. Such a field tilts a slab's levels, and makes its energy depend on its thickness. So its figures are unreliable, and none is given as a value.", "The remaining notes are on the crystal's structure and ground state.", "The crystal's relaxation moved far from the starting structure.", "Another structure of this formula, a measured one (COD 1008477) in space group I4/mmm, lies 8 meV per atom below the crystal."], "on_the_method": {"known_error": "None applies, since it gives no value."}}, "run_times": {"this_property": ["The learned potential PET-OMat, first guess at the structure, which DFT may not use (56 atoms): 15 s on 4 vCPUs (AMD EPYC).", "The learned potential PET-OMat, screening and relaxations of candidate slabs, 7 runs: from 8 s (at most 96 atoms) to 18 min (at most 200 atoms, 11 faces) on 16 vCPUs, summing to 26 min.", "r²SCAN+U single point, 4 runs (168 atoms, spin-polarised, cell with vacuum): from 35 min (4 k-points) to 2.1 h (8 k-points) on 32 vCPUs, summing to 4.8 h.", "r²SCAN+U single point, 21 runs (spin-polarised): from 41 s (56 atoms, 16 k-points) to 15 min (168 atoms, 8 k-points, cell with vacuum) on 16 vCPUs (AMD EPYC), summing to 99 min.", "r²SCAN+U single point, 9 runs (spin-polarised, cell with vacuum): from 12 min (112 atoms, 40 k-points) to 1.8 h (168 atoms, 40 k-points) on 32 vCPUs, summing to 6.8 h.", "r²SCAN+U relaxation in a fixed cell (56 atoms, 6 k-points, spin-polarised, cell with vacuum, 33 steps): 91 min on 16 vCPUs (AMD EPYC).", "r²SCAN+U relaxation in a fixed cell, 11 runs (spin-polarised): from 2.3 min (56 atoms, 24 k-points, 6 steps) to 61 min (168 atoms, 8 k-points, cell with vacuum, 21 steps) on 16 vCPUs (AMD EPYC), summing to 2.6 h.", "r²SCAN+U relaxation in a fixed cell, 4 runs (spin-polarised): from 16 min (56 atoms, 320 k-points, 7 steps) to 68 min (168 atoms, 21 k-points, cell with vacuum, 7 steps) on 32 vCPUs, summing to 2.5 h.", "r²SCAN+U single point with band energies, 3 runs (spin-polarised): from 25 s (56 atoms, 8 k-points, bands at 1 k-point) to 22 min (168 atoms, 10 k-points, bands at 22 k-points, cell with vacuum) on 16 vCPUs (AMD EPYC), summing to 34 min.", "r²SCAN+U single point with band energies (168 atoms, 40 k-points, bands at 22 k-points, spin-polarised, cell with vacuum): 33 min on 32 vCPUs (AMD EPYC).", "HSE06 single point with band energies (56 atoms, 8 k-points, bands at 2 k-points, spin-polarised): 2.4 min on 32 vCPUs (AMD EPYC).", "HSE06 single point (56 atoms, 6 k-points, spin-polarised, cell with vacuum): 1.8 h on 16 vCPUs (AMD EPYC).", "HSE06 single point, 2 runs (112 atoms, spin-polarised, cell with vacuum): 5.7 h (6 k-points) and 10 h (8 k-points) on 32 vCPUs (Intel Xeon).", "r²SCAN+U single point, with its SCF unconverged, 2 runs (168 atoms, 8 k-points, spin-polarised, cell with vacuum): 52 to 62 min each on 32 vCPUs (AMD EPYC).", "r²SCAN+U single point, out of memory, 3 runs (168 atoms, spin-polarised, cell with vacuum): from 24 s (8 k-points) to 44 s (40 k-points) on 32 vCPUs, summing to 1.7 min.", "HSE06 single point, with its SCF unconverged (112 atoms, 8 k-points, spin-polarised, cell with vacuum): 42 min on 32 vCPUs (Intel Xeon).", "Together these used 1205 vCPU-hours.", "These runs were for 7 cuts of its faces together."]}}